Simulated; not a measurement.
{"formula": "Cu(CH3ON)2(HCO2)2", "space_group": "P2_1/c", "property": "a calculation that gave no result", "of": {"calculation": "magnetocrystalline anisotropy", "settings": {"functional": "r2SCAN", "self-consistent": false}}, "method": {"name": "magnetocrystalline anisotropy, for the crystal as relaxed in r²SCAN+U+rVV10 (U = 3 eV on Cu)", "program": "dft"}, "notes": ["The remaining notes are on the crystal's structure and ground state.", "In our tests on ten oxides and oxychlorides of divalent Cu, the gap in r²SCAN with a U missed measured ones by 0.4 eV on average, and was from 1.0 too narrow to 0.4 too wide.", "r²SCAN+U+rVV10 can choose the wrong magnetic order, or give one to a crystal that really has none."], "caution": "The crystal's structure or ground state is in some doubt; see the notes after the results.", "structure": {"cell": {"a": 7.597, "b": 7.835, "c": 7.905, "beta": 113.49}, "sites": [["N", "4e", 0.3689, 0.0916, 0.758], ["H", "4e", 0.0933, 0.7242, 0.8212], ["H", "4e", 0.2635, 0.1362, 0.6397], ["H", "4e", 0.336, 0.0389, 0.8601], ["H", "4e", 0.4226, 0.6766, 0.8241], ["Cu", "2a", 0, 0, 0], ["C", "4e", 0.0135, 0.204, 0.2927], ["C", "4e", 0.4486, 0.6181, 0.7094], ["O", "4e", 0.0739, 0.2334, 0.9528], ["O", "4e", 0.0726, 0.0637, 0.2588], ["O", "4e", 0.313, 0.5812, 0.5621]], "relaxed_in": "r²SCAN+U+rVV10 (U = 3 eV on Cu)", "starting_structure": "a measured one from the Crystallography Open Database"}, "ground_state": {"method": "r²SCAN+U+rVV10", "program": "dft", "energy_above_hull_meV_per_atom": 151, "magnetic_order": "antiferromagnetic"}, "notes_on_the_results": {"notes": ["The anisotropy is not settled, since second variation couldn't be solved, and self-consistent runs alone aren't made for an order of so low a symmetry. The finest k-mesh has 27 points, with a smearing of 0.05 eV.", "The remaining notes are on the crystal's structure and ground state.", "The lowest calculated mixture of competing phases rests on the fitted energy of Cu, with which that metal's compounds are usually off by 0.1 eV for each of its atoms, and seldom by over 0.3. Alloys and other metal-rich compounds of Cu are left out in r²SCAN+U+rVV10, and one of them might lower the mixture."]}, "run_times": {"this_calculation": ["r²SCAN single point with force-theorem magnetic anisotropy, stopped by an error (42 atoms, 3×3×3 k-mesh, spin-polarised): 75 s on 16 vCPUs (AMD EPYC).", "r²SCAN single point (42 atoms, 3×3×3 k-mesh, spin-polarised): 40 s on 16 vCPUs (AMD EPYC).", "pymatgen, Ewald sums of magnetic dipoles: 1 s on 4 vCPUs (AMD EPYC).", "Together these used 31 vCPU-minutes."]}}